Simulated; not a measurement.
{"formula": "LiMg2OsH7", "space_group": "P6_3/mmc", "property": "refractive index and optical absorption", "method": {"name": "r²SCAN by independent particles, moved to HSE06's gap, without excitons, local fields, phonons or spin–orbit coupling", "program": "dft", "known_error": "In our tests on 54 crystals with direct gaps over 1.2 eV, it missed the refractive index measured below the gap by 3% on average, while Abbe numbers were about a quarter too high, and absorption near the edge was often only half the measured."}, "notes": ["If p, d or f levels of Os form a band edge, spin–orbit coupling mixes them, which can brighten a weak or forbidden transition, though not one that parity forbids.", "If this gap lies between the filled and the empty d levels of Os, excitations within that shell can absorb light far below it.", "The onsets share the error of HSE06's gap. In our tests on 13 compounds of Ru, Rh or Os without moments, to which it gave under 2.3 eV, HSE06's gap was always wider than the measured one, by 0.35 eV on average.", "The remaining notes are on the crystal's structure and ground state.", "The gap in r²SCAN is typically 20 to 30% too narrow, by our tests.", "With spin–orbit coupling a gap in r²SCAN is usually too narrow, so it needn't be nearer the real one than the gap without."], "caution": "Some of these results are doubtful; see the notes after them.", "values": {"refractive_index_at_long_wavelengths": 1.99, "electronic_permittivity": 3.95, "refractive_index_at_589_nm": 2.03, "refractive_index_at_589_nm_by_polarisation": {"across c": 2.07, "along c": 1.96}, "birefringence_at_long_wavelengths": 0.091, "birefringence_at_589_nm": 0.102, "abbe_number": 32, "onset_of_direct_absorption_at_1_per_μm_eV": 4.85, "onset_above_band_gap_eV": 0.27, "onset_of_direct_absorption_at_10_per_μm_eV": 5.09, "direct_absorption_at_589_nm_per_μm": 0, "efficiency_of_an_ideal_solar_cell_0.5_μm_thick_by_direct_absorption_percent": 0.0}, "structure": {"cell": {"a": 4.696, "c": 10.666}, "sites": [["Li", "2b", 0, 0, 0.25], ["Mg", "4f", "1/3", "2/3", 0.0761], ["Os", "2a", 0, 0, 0], ["H", "2c", "1/3", "2/3", 0.25], ["H", "12k", 0.1656, 0.3312, 0.5963]], "relaxed_in": "r²SCAN", "starting_structure": "a calculated one from the Materials Project"}, "ground_state": {"method": "r²SCAN", "program": "dft", "energy_above_hull_meV_per_atom": 0, "magnetic_order": "none"}, "notes_on_the_results": {"notes": ["Every transition is moved up by 0.85 eV, which makes the least direct gap 4.58 eV, as in HSE06. That is also its band gap.", "The transition across r²SCAN's least direct gap, at M, is forbidden or nearly so: its Kane energy 2|p|²/m is under 0.01 eV. The first transition at that point whose mean Kane energy is 1 eV or more lies 1.22 eV higher.", "The polarisations' onsets lie close together: their spread, from where one reaches 1 per μm to where all do, is 0.08 eV.", "Up to 12 eV, the mean ε₂, smoothed by 0.1 eV, has peaks of 1.1 at 5.3 eV and 9.4 at 8.6 eV.", "Spin–orbit coupling, which is left out, narrows the least direct gap by 0.14 eV, and may move the onsets by as much."]}, "run_times": {"this_property": ["HSE06 single point with band energies (22 atoms, 32 k-points, bands at 2 k-points): 14 s on 16 vCPUs (AMD EPYC).", "r²SCAN single point with independent-particle optics (22 atoms, 108 k-points, 108 bands, k·p interpolation between the k-points): 37 s on 4 vCPUs (AMD EPYC).", "r²SCAN single point with independent-particle optics (22 atoms, 108 k-points, 1 k-point for the optics, 43 empty bands): 7 s on 4 vCPUs (AMD EPYC).", "Together these used 6.7 vCPU-minutes."]}}